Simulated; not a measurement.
{"formula": "LaCrGe3", "space_group": "P6_3/mmc", "property": "pair of antisites", "of": {"defect": "Cr and Ge on each other's sites", "charge": 0}, "method": {"name": "r²SCAN supercell, relaxed in a fixed cell", "program": "dft", "known_error": "It wasn't checked against measurement; in our tests larger cells changed it by up to 0.52 eV, and may change it by more where the two atoms aren't neighbours or leave their sites."}, "notes": ["Two nearby atoms of unlike elements, from among Cr, Ge and La, were exchanged in an antiferromagnetic supercell of 60 atoms that repeats every 10.7 Å, and all atoms were relaxed in the fixed cell.", "The remaining notes are on the crystal's structure and ground state.", "r²SCAN puts the magnetic metals Cr, Fe and Co too low in energy beside many of their compounds, so one that has been made can seem unstable, most of all where that element is among its competing phases.", "r²SCAN can give a metal moments that are too large, or that the real one lacks, and can choose the wrong order."], "caution": "The crystal's structure or ground state is in some doubt; see the notes after the results.", "values": {"energy_to_exchange_two_nearby_atoms_eV": 2.64}, "structure": {"cell": {"a": 6.2, "c": 5.946}, "sites": [["La", "2c", "1/3", "2/3", 0.25], ["Cr", "2a", 0, 0, 0], ["Ge", "6h", 0.8045, 0.609, 0.25]], "relaxed_in": "r²SCAN", "starting_structure": "a measured one from the Crystallography Open Database"}, "ground_state": {"method": "r²SCAN", "program": "dft", "energy_above_hull_meV_per_atom": 4, "magnetic_order": "antiferromagnetic"}, "notes_on_the_results": {"notes": ["The cheapest pair that stays exchanged is Cr–Ge (2.57 Å), whose exchange takes 2.64 eV.", "The mean distance to the atoms that were nearest to each site goes from 2.57 to 2.76 Å with Ge on Cr's site (1 Cr and 5 Ge, which end at 2.42 to 3.27 Å) and from 2.57 to 2.50 Å with Cr on Ge's site (3 Ge and 1 Cr). Those atoms are each site's nearest before the swap, and needn't be so afterwards. The distances that shorten by 0.4 Å or more, to under 3.6 Å, are 1 Cr–La from 3.32 to 2.91 Å, 1 Ge–La from 3.87 to 3.16 Å, 2 Ge–La from 3.88 to 3.40 Å, 2 Cr–Ge from 3.64 to 2.79 Å and 2 Ge–Ge from 3.64 to 3.19 Å. In all, 1 Ge and 1 Cr move by 0.8 to 0.9 Å.", "The exchanged atoms' moments: Cr +3.1 μB, against −2.8 on its own site. Each is counted in a sphere whose size follows the atom's shortest bond, so part of a change can come from that. It has a net moment of 7.16 μB.", "A learned potential (PET-OMat) gave DFT its first guesses, and found no other low minimum by pushing the atoms around this pair, leaving aside any in which it goes back. Also relaxed: another Cr–Ge (2.57 Å), 0.10 eV higher; Ge–La (3.12 Å), 1.94 eV higher; Ge–La (5.79 Å) from its first guess, 3.53 eV higher; Ge–La (5.05 Å) from a pushed guess, 3.66 eV higher; another Ge–La (5.05 Å) from a pushed guess, 3.66 eV higher; Ge–La (5.80 Å), 3.70 eV higher; Ge–La (5.79 Å) from a pushed guess, 3.71 eV higher; Ge–La (5.05 Å) from its first guess, 3.80 eV higher; another Ge–La (5.05 Å) from its first guess, 3.80 eV higher. Part of that comparison is only on the relaxation's coarser k-points. Ge–La (3.32 Å) and another Ge–La (3.32 Å) don't count, since on relaxing one of the two atoms goes back to its own site. Further pairs were relaxed only with that potential, which puts Ge–La (3.11 Å), Cr–La (3.88 Å) and Cr–La (3.87 Å) higher, though it can misrank them.", "The remaining notes are on the crystal's structure and ground state.", "In its magnetic order, a distortion shifts atoms by up to 0.01 Å, which is averaged out in the structure that is given."]}, "run_times": {"this_property": ["The learned potential PET-OMat, relaxations of a supercell with an antisite pair, 2 runs (60 atoms): 30 s (8 defect positions) and 57 s (4 defect positions) on 16 vCPUs.", "r²SCAN relaxation in a fixed cell, 13 runs (60 atoms, 3×3×3 k-mesh, spin-polarised): from 2.9 min (5 steps) to 10 min (10 steps) on 16 vCPUs, summing to 80 min.", "r²SCAN single point, 3 runs (spin-polarised): from 59 s (20 atoms, 540 k-points) to 1.8 min (60 atoms, 3×3×3 k-mesh) on 16 vCPUs (AMD EPYC), summing to 4.5 min.", "r²SCAN single point (20 atoms, 81 k-points, spin-polarised): 30 s on 4 vCPUs (AMD EPYC).", "r²SCAN single point, 5 runs (60 atoms, 180 k-points, spin-polarised): 5.5 to 26 min each on 32 vCPUs, summing to 72 min.", "Together these used 61 vCPU-hours.", "Its runs, timed or not, include those on the perfect crystal."]}}